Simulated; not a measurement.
{"formula": "La2Au3Sb", "space_group": "Pmm2", "property": "Mössbauer parameters", "of": {"nucleus": "121Sb"}, "method": {"name": "r²SCAN", "program": "dft", "known_error": "In our tests its isomer shifts missed 16 measured ones by 0.5 mm/s on average, and its quadrupole couplings missed 83 measured ones of various elements, three of them Sb's, by 10% in the median."}, "notes": ["The parameters are for atoms at rest. Velocities are for the γ ray of 37.13 keV. The coupling is eQVzz, for the ground level's tabulated quadrupole moment Q of −543 mb (Stone, IAEA, INDC(NDS)-0833, 2021).", "The isomer shift is against InSb, from the density at the nucleus by a straight line that is fitted to the measured shifts of 16 sites. In our tests that line put InSb itself at +0.47 mm/s, and not at zero. How well it ranks similar crystals hasn't been tested.", "Spin–orbit coupling is left out, which can move the gradients at and beside Au and Sb. In our tests it moved some heavy elements' by next to nothing, and Bi's in Bi₂Se₃ by over half."], "values": {"sites": {"Sb": {"isomer_shift_mm_per_s": 1.25, "quadrupole_coupling_mm_per_s": 9.23, "Vzz_1e21_V_per_m2": -21.0, "asymmetry": 0.32, "Vzz_axis": "along a"}}}, "structure": {"cell": {"a": 3.999, "b": 4.605, "c": 8.398}, "sites": [["La", "1a", 0, 0, 0], ["La", "1b", 0, 0.5, 0.4807], ["Au", "1c", 0.5, 0, 0.3262], ["Au", "1c", 0.5, 0, 0.6497], ["Au", "1d", 0.5, 0.5, 0.1552], ["Sb", "1d", 0.5, 0.5, 0.8247]], "relaxed_in": "r²SCAN", "starting_structure": "a calculated one from the Materials Project"}, "ground_state": {"method": "r²SCAN", "program": "dft", "energy_above_hull_meV_per_atom": 65, "magnetic_order": "none"}, "notes_on_the_results": {"notes": ["By Löwdin's projections, Sb's valence shell holds 1.60 s and 3.88 p electrons, of which the p orbital along the axis of Vzz holds 1.39 electrons, and the two across it 1.25 each on average. These counts move charge from anions to cations, so they compare only between sites with like neighbours, and to about 0.03 electron. In our tests an imbalance of under 0.2 electron followed the gradient poorly. In a few test crystals an s electron was worth about −19 mm/s of shift, and a p electron +1.", "The remaining notes are on the crystal's structure and ground state.", "Another structure of this formula, one from Alexandria in space group Fmmm, lies 29 meV per atom below the crystal."]}, "run_times": {"this_property": ["r²SCAN single point with electric field gradients (6 atoms, 2,520 k-points): 27 s on 16 vCPUs (AMD EPYC).", "r²SCAN single point with electric field gradients (6 atoms, 1,200 k-points): 60 s on 4 vCPUs (AMD EPYC).", "r²SCAN single point (6 atoms, 576 k-points): 39 s on 4 vCPUs (AMD EPYC).", "Together these used 14 vCPU-minutes."]}}